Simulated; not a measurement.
{"formula": "NaF", "space_group": "Fm-3m", "property": "the electronic and static permittivities, Born charges and optical vibrations at Γ", "method": {"name": "the dielectric response, starting from the crystal as relaxed in B3LYP", "program": "our DFT code", "run_in": "B3LYP", "as_run": ["Our DFT code calculated the response to a field and the vibrations at Γ by perturbation theory in B3LYP, for the relaxed crystal."], "by_quantity": ["birefringence: B3LYP, of the electrons alone, at long wavelengths; in size", "refractive index: B3LYP, of the electrons alone, at long wavelengths"], "in_general": "Perturbation theory gives the electronic permittivity and, except in most magnets, the Born charges. Where it can't take the ground state's functional, another stands in. Harmonic vibrations give the ions' part. Against measurements, r²SCAN's electronic permittivity was typically 5% off (HSE06's 2%), at worst 31% high or 66% low, and the top frequency 3%. Across 120 crystals, r²SCAN's static permittivity was typically 4% off below 20, and 21% above. Our DFT code gives the electrons' response and force constants. A repeat uses VASP. Our own scripts take slopes where runs give only forces or Berry phases, impose symmetry and sum rules, find the modes, and apply Gonze and Lee's formulas."}, "notes": ["Our DFT code calculated the response to a field and the vibrations at Γ by perturbation theory in B3LYP, for the relaxed crystal."], "values": {"electronic_permittivity": 1.77, "static_permittivity": 5.2, "refractive_index": 1.332, "birefringence": 0, "lowest_optical_vibration_at_Γ_in_cm⁻¹": 238, "highest_vibration_at_Γ_without_the_longitudinal_shift_in_cm⁻¹": 238, "highest_vibration_at_Γ_with_the_longitudinal_shift_in_cm⁻¹": 408}, "structure": {"cell": {"a": 4.645}, "sites": [["Na", "4a", 0, 0, 0], ["F", "4b", 0.5, 0.5, 0.5]], "relaxed_in": "B3LYP", "starting_structure": "a measured one from the Crystallography Open Database"}, "notes_on_the_results": {"notes": ["Electronic permittivity ε∞, with the ions held: 1.77. Well below the gap and above the vibrations, the mean gives a refractive index of 1.332.", "Born charges in e, as means over directions: Na +1.02, F −1.02.", "Static permittivity, with the ions free and the cell held: 5.21. The ions' part comes from the vibration at 238 cm⁻¹, whose kinetic energy is 55% F and 45% Na.", "Optical vibrations at Γ, without the longitudinal shift, in cm⁻¹: 238* (×3). Those marked * are infrared-active. With the field that a long polar wave brings, the highest frequency in any direction is 408 cm⁻¹."]}, "run_times": {"this_calculation": ["Our DFT code, B3LYP DFPT Γ-point phonons with their ground state (2 atoms, 7×7×7 k-mesh): 14 s on 16 vCPUs (Intel Xeon).", "Our DFT code, B3LYP single point (2 atoms, 5×5×5 k-mesh): 2 s on 16 vCPUs (Intel Xeon).", "Our DFT code, B3LYP DFPT permittivity and Born charges with their ground state (2 atoms, 5×5×5 k-mesh): 3 s on 16 vCPUs (Intel Xeon).", "Together these used 5.1 vCPU-minutes."]}}